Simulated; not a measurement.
{"subject": "InGaZnO₄ with H on 2.78% of the O sites (1.4×10²¹ cm⁻³)", "series": ["Dopants on 2.78% of the O sites of InGaZnO₄ (1.4×10²¹ cm⁻³)", "H on O in InGaZnO₄"], "host": {"name": "InGaZnO₄", "space_group": "R3m", "conventional_vectors_ang": {"a": [-1.655, 2.867, 0.0], "b": [3.311, 0.0, 0.0], "c": [0.0, 0.0, -25.765]}, "about": "Its lattice was relaxed beforehand in our DFT code, with r²SCAN. It's a crystal with its Ga and Zn in separate layers. Real IGZO has those mixed, and in transistors is mostly amorphous.", "conduction_edge_at": "Γ", "valence_edge_at": "0.33 of the way from Γ to Z"}, "cell": {"about": "One neutral dopant in a periodic cell with the undoped lattice, so the dopants form an ordered array, all of them substitutional, with no pairs, clusters or compensating defects. It doesn't show whether so much can be dissolved, or how much of it would be active in a real sample. In particular, one neutral dopant can't form a negative DX centre by taking another's electron.", "formula": "Zn9In9Ga9O35H", "nearest_dopants_apart_ang": 9.9, "vectors_ang": [[-4.966, 8.601, 0.0], [9.932, 0.0, 0.0], [4.966, -0.956, -8.588]]}, "structure": {"method": "r²SCAN in VASP 6.6.1 (our patched build), on a k-mesh of 3×3×3, through Γ, with our own optimiser. PBEsol first relaxed 14 starts with no symmetry in a cell of 63 atoms: the dopant on each of the 4 distinct sites, and on the best one or two, with its neighbours moved out or in, with a bond broken in either of two ways, and shaken. r²SCAN then relaxed the lowest few there, each with the symmetry that it nearly had, and the best once more with no symmetry and a bond stretched. A form with less symmetry is taken only if it's lower by about 0.03 eV. In r²SCAN, a dopant whose valence differs from the replaced atom's began with a moment, and unless one is given lost it, or was lower without it. A hybrid's own relaxation, which wasn't run, might trap a carrier that this leaves free.", "site": "O 3a, beside 1 Ga and 3 Zn", "point_group": "m", "dopant's_move_ang": 0.38, "bonds_ang": ["Zn 1.889", "Zn 1.889", "Zn 1.907", "Ga 2.674"], "the_replaced_atom's_bonds_ang": ["Ga 1.971", "Zn 1.993", "Zn 1.993", "Zn 1.993"], "atoms_near_the_dopant_ang": ["H 0.000 0.000 0.000", "Zn -1.618 0.961 -0.165", "Zn 1.618 0.961 -0.165", "Zn 0.000 -1.895 -0.211", "Ga 0.000 0.010 2.674", "O 0.000 -1.783 2.203", "O -1.553 0.912 2.199", "O 1.553 0.912 2.199", "O -1.613 0.979 -2.128", "O 1.613 0.979 -2.128", "O 0.000 -1.883 -2.178", "In 0.000 0.010 -3.257", "O 3.281 0.019 0.369", "O -3.281 0.019 0.369", "O 1.625 -2.857 0.371", "O -1.625 -2.857 0.371", "O -1.658 2.865 0.377", "O 1.657 2.865 0.377", "Zn -3.303 -1.913 -0.145", "Zn 3.303 -1.913 -0.145", "Zn 0.000 3.821 -0.183", "Ga 1.643 -2.844 2.343", "Ga -1.643 -2.844 2.343", "Ga 3.291 0.008 2.343", "Ga -3.291 0.008 2.343", "Ga -1.648 2.869 2.349", "Ga 1.648 2.869 2.349"], "other_forms": [{"energy_over_it_eV": 0.44, "site": "O 3a, beside 1 Zn and 3 In", "point_group": "m", "dopant's_move_ang": 0.17, "bonds_ang": ["Zn 1.773", "In 2.360", "In 2.377", "In 2.377"]}, {"energy_over_it_eV": 0.48, "site": "O 3a, beside 1 Ga and 3 In", "point_group": "m", "dopant's_move_ang": 0.2, "bonds_ang": ["In 2.106", "In 2.106", "In 2.181", "Ga 2.455"]}], "notes": ["This cell's shape keeps only a mirror of the crystal's symmetry."]}, "lattice_strain": {"method": "r²SCAN in VASP 6.6.1 (our patched build): the doped cell's stress, less the undoped cell's and corrected for the plane waves' cutoff and the forces left on its atoms, over the host's stiffness. This is the strain that would free the cell, to first order, averaged over the dopant's orientations. It includes the free carriers' own effect. The bands below are at the undoped lattice, and the gap's further change is the undoped host's under this strain, in r²SCAN.", "known_error": "Against measured lattices, for 17 dopants in Si, Ge, diamond, GaAs, GaSb and two oxides, the median error in the strain over the dopants' density was 0.25 Å³, or 9%, with every sign right, which passed our check. In those oxides, Nb's in SrTiO₃ was 1% too large, and Sn's in In₂O₃ 37% too small. It has no layered host.", "mean_linear_strain_percent": 0.147, "by_axis_percent": {"across c": -0.079, "along c": 0.597}, "linear_strain_over_the_dopants'_density_ang3": 1.08, "gap's_further_change_eV": -0.028}, "bands": {"method": "Each method is a self-consistent run in VASP 6.6.1 (our patched build) on the structure above, with a Gaussian smearing of 0.08 eV and no spin–orbit coupling. Our own script unfolds its orbitals by projecting them on the host's Bloch states. A doped cell's band edge is where most of the weight of the host's edge state has gone, so the dopant's own states may lie in the gap beyond it. Where the dopant splits degenerate states, an edge or valley is the mean of those that fold onto one k-point of the cell. Changes are from the same cell with no dopant, and an edge's own shift is against the mean potential at the cores of the host's atoms beyond the dopant's neighbours. A share on an atom is that of the weight within all the atoms' spheres. Carriers count as free where over half of their orbital (or 35%, if that gives a whole number of them) lies on the host's few states nearest the edge, or nearly all on its nearest dozen, and the edge itself holds some. Two filled orbitals that share one such state evenly count as one. The plane waves reach 430 eV, with the PAW files Ga_d_GW, H_GW, In_d_GW, O_GW and Zn_GW. The undoped host's Fermi surface for that many carriers comes from fine k-meshes of its primitive cell, in the same method, at 0 K, and gives the rigid bands' values. The unfolded band's shift and slope at one pair of k-points then give the values with the dopant, and those with the same carriers in a uniform background in its place. Those points lie away from the array's Bragg planes, on HSE06's surface for the nearest of 0.5, 1, 2 or 3 carriers in the cell. An ordered array also slows an orbital just by mixing in the host's states that it folds nearby, as a random alloy wouldn't. So the slope is divided by that which the same mixture of up to 14 of the nearest would have in the rigid bands. The Fermi level and the edges keep the array's repulsion between those states, except among nearly level ones, whose mean is taken. The optical mass is ne²/ε₀ωp², with ωp unscreened, so a measured plasma edge lies lower by about √ε∞. It has no enhancement by phonons. None of these functionals has the carriers' dynamical screening, which narrows a real doped crystal's gap, and only the hybrid has part of their exchange. The absorption edge is the lowest vertical transition that the carriers don't block, whether or not it's allowed, with no excitons or band tails. The band that holds no carriers is taken to shift as its edge does. The array folds host states near the conduction edge onto each other, and the dopant's self-consistent potential mixes them. The scattering potential is the root-mean-square matrix element between those that first become nearly level, about 1.51 eV from the edge and 0.73 Å⁻¹ apart, times the cell's volume. Where a second band is nearly level at the same wavevector, the mean includes the element with it too, which may be zero by symmetry. In the Born approximation the rate of scattering between them goes as its square. It isn't a mobility, and says nothing of scattering between other states. It's left out where the dopant mixes them strongly with further levels.", "known_error": "The masses missed our check against measured plasma energies: for 10 pairs of host and dopant, HSE06's median error was 32%, and the meta-GGAs' 19 to 34%. In HSE06, Mo in In₂O₃ got no mass, and counts as a miss. P in Ge was within 1%, Sn in In₂O₃ about 10% too light, C in GaAs 45% too heavy, and Nb in SrTiO₃ 65% too light. Two labs' masses for Al in ZnO themselves differ by a factor of 1.8. The rise of the absorption edge, or of the Fermi level over the valence edge, missed our check: for 10 donors in oxides and GaN, HSE06's was always above the measured one, by a median of 0.24 eV, or 82%, and the meta-GGAs' by 0.23 to 0.29 eV. It had the right order in 39 of the 41 pairs of one lab's samples that differ by over 0.05 eV. The gap's narrowing by carriers missed our check: for Si in β-Ga₂O₃ and Zn in GaAs, HSE06 gave only about 12% of that inferred from measurements, and the meta-GGAs about 5%. In our tests on F in ZnO and Al in Si, a cutoff of 620 eV with finer grids moved the meta-GGAs' change of gap, Fermi level and mass by at most 1%. For Al in 54 atoms of Si, a finer k-mesh moved HSE06's by 3%, 1% and under 1%. The array's shape matters. For 147 dopants in two shapes of cell, scaled to one concentration, r²SCAN's change of gap differed by a median of 0.012 eV (28% of it), and for one in ten by over 0.04 eV, or more than its own size. Between two shapes of cell, for 120 donors and acceptors in r²SCAN, the dopant's effect on the Fermi level differed by a median of 0.006 eV (2% of its depth), and for one in ten by over 0.04 eV (9%). Its effect on the mass differed by under 4% of the mass for nine in ten.", "HSE06, a screened hybrid": {"k_mesh": "2×2×2, shifted off Γ", "spin": "It was run without spin.", "outcome": "Each dopant gives 1 free electron to the host's conduction band, or 1.4×10²¹ cm⁻³.", "undoped_gap_eV": 2.995, "gap_change_eV": 0.146, "conduction_edge": {"shift_eV": 0.031, "weight_kept_percent": 93, "on_the_dopant_percent": 2.1}, "valence_edge": {"shift_eV": -0.114, "weight_kept_percent": 74, "on_the_dopant_percent": 0.1}, "free_electrons": {"with_the_dopant": {"fermi_level_above_the_conduction_edge_eV": 1.157, "fermi_level_above_the_valence_edge_eV": 4.297, "absorption_edge's_rise_eV": 1.311, "optical_mass_in_electron_masses": 0.489, "unscreened_plasma_energy_eV": 1.96}, "undoped_in_a_uniform_background": {"gap_change_eV": -0.13, "fermi_level_above_the_conduction_edge_eV": 1.374, "absorption_edge's_rise_eV": 1.253, "optical_mass_in_electron_masses": 0.441, "unscreened_plasma_energy_eV": 2.06}, "undoped_with_rigid_bands": {"fermi_level_above_the_conduction_edge_eV": 1.329, "absorption_edge's_rise_eV": 1.338, "optical_mass_in_electron_masses": 0.453, "optical_mass_by_axis": {"across c": 0.424, "along c": 0.526}, "unscreened_plasma_energy_eV": 2.04, "states_at_the_fermi_level_per_eV_cm3": 2e+21}}, "band_at_the_fermi_surface": {"slope_over_the_undoped_band's": 0.93, "with_only_the_seven_nearest_put_down_to_the_array": 0.93, "with_the_array's_own_slowing": 0.89, "weight_kept_percent": 90, "on_the_dopant_percent": 0.6, "mostly_in_its_shell": "s", "on_the_replaced_atom_when_undoped_percent": 1.2}, "scattering_potential_for_electrons_eV_ang3": 120.0}, "r²SCAN, a meta-GGA": {"k_mesh": "5×5×5, through Γ", "spin": "It was run without spin.", "outcome": "Each dopant gives 1 free electron to the host's conduction band, or 1.4×10²¹ cm⁻³.", "undoped_gap_eV": 1.749, "gap_change_eV": 0.309, "conduction_edge": {"shift_eV": 0.182, "weight_kept_percent": 91, "on_the_dopant_percent": 2.4}, "valence_edge": {"shift_eV": -0.127, "weight_kept_percent": 78, "on_the_dopant_percent": 0.0}, "free_electrons": {"with_the_dopant": {"fermi_level_above_the_conduction_edge_eV": 1.109, "fermi_level_above_the_valence_edge_eV": 3.167, "absorption_edge's_rise_eV": 1.427, "optical_mass_in_electron_masses": 0.516, "unscreened_plasma_energy_eV": 1.91}, "undoped_in_a_uniform_background": {"gap_change_eV": -0.002, "fermi_level_above_the_conduction_edge_eV": 1.344, "absorption_edge's_rise_eV": 1.351, "optical_mass_in_electron_masses": 0.463, "unscreened_plasma_energy_eV": 2.01}, "undoped_with_rigid_bands": {"fermi_level_above_the_conduction_edge_eV": 1.338, "absorption_edge's_rise_eV": 1.346, "optical_mass_in_electron_masses": 0.464, "optical_mass_by_axis": {"across c": 0.444, "along c": 0.512}, "unscreened_plasma_energy_eV": 2.01, "states_at_the_fermi_level_per_eV_cm3": 2.1e+21}}, "band_at_the_fermi_surface": {"slope_over_the_undoped_band's": 0.9, "with_only_the_seven_nearest_put_down_to_the_array": 0.9, "with_the_array's_own_slowing": 0.86, "weight_kept_percent": 90, "on_the_dopant_percent": 0.6, "mostly_in_its_shell": "s", "on_the_replaced_atom_when_undoped_percent": 1.2}, "scattering_potential_for_electrons_eV_ang3": 110.0}, "TASK, a meta-GGA made for band gaps": {"k_mesh": "5×5×5, through Γ", "spin": "It was run without spin.", "outcome": "Each dopant gives 1 free electron to the host's conduction band, or 1.4×10²¹ cm⁻³.", "undoped_gap_eV": 2.672, "gap_change_eV": 0.231, "conduction_edge": {"shift_eV": 0.094, "weight_kept_percent": 94, "on_the_dopant_percent": 1.8}, "valence_edge": {"shift_eV": -0.136, "weight_kept_percent": 79, "on_the_dopant_percent": 0.0}, "free_electrons": {"with_the_dopant": {"fermi_level_above_the_conduction_edge_eV": 1.064, "fermi_level_above_the_valence_edge_eV": 3.966, "absorption_edge's_rise_eV": 1.305, "optical_mass_in_electron_masses": 0.524, "unscreened_plasma_energy_eV": 1.89}, "undoped_in_a_uniform_background": {"gap_change_eV": -0.034, "fermi_level_above_the_conduction_edge_eV": 1.262, "absorption_edge's_rise_eV": 1.239, "optical_mass_in_electron_masses": 0.47, "unscreened_plasma_energy_eV": 2.0}, "undoped_with_rigid_bands": {"fermi_level_above_the_conduction_edge_eV": 1.249, "absorption_edge's_rise_eV": 1.26, "optical_mass_in_electron_masses": 0.474, "optical_mass_by_axis": {"across c": 0.443, "along c": 0.549}, "unscreened_plasma_energy_eV": 1.99, "states_at_the_fermi_level_per_eV_cm3": 2.1e+21}}, "band_at_the_fermi_surface": {"slope_over_the_undoped_band's": 0.9, "with_only_the_seven_nearest_put_down_to_the_array": 0.9, "with_the_array's_own_slowing": 0.87, "weight_kept_percent": 90, "on_the_dopant_percent": 0.5, "mostly_in_its_shell": "s", "on_the_replaced_atom_when_undoped_percent": 1.1}, "scattering_potential_for_electrons_eV_ang3": 110.0}, "LAK, a meta-GGA made for gaps and bonding": {"k_mesh": "5×5×5, through Γ", "spin": "It was run without spin.", "outcome": "Each dopant gives 1 free electron to the host's conduction band, or 1.4×10²¹ cm⁻³.", "undoped_gap_eV": 1.981, "gap_change_eV": 0.303, "conduction_edge": {"shift_eV": 0.174, "weight_kept_percent": 92, "on_the_dopant_percent": 2.1}, "valence_edge": {"shift_eV": -0.128, "weight_kept_percent": 79, "on_the_dopant_percent": 0.0}, "free_electrons": {"with_the_dopant": {"fermi_level_above_the_conduction_edge_eV": 1.098, "fermi_level_above_the_valence_edge_eV": 3.382, "absorption_edge's_rise_eV": 1.409, "optical_mass_in_electron_masses": 0.515, "unscreened_plasma_energy_eV": 1.91}, "undoped_in_a_uniform_background": {"gap_change_eV": 0.017, "fermi_level_above_the_conduction_edge_eV": 1.312, "absorption_edge's_rise_eV": 1.337, "optical_mass_in_electron_masses": 0.463, "unscreened_plasma_energy_eV": 2.02}, "undoped_with_rigid_bands": {"fermi_level_above_the_conduction_edge_eV": 1.309, "absorption_edge's_rise_eV": 1.317, "optical_mass_in_electron_masses": 0.464, "optical_mass_by_axis": {"across c": 0.443, "along c": 0.511}, "unscreened_plasma_energy_eV": 2.01, "states_at_the_fermi_level_per_eV_cm3": 2.1e+21}}, "band_at_the_fermi_surface": {"slope_over_the_undoped_band's": 0.9, "with_only_the_seven_nearest_put_down_to_the_array": 0.9, "with_the_array's_own_slowing": 0.86, "weight_kept_percent": 90, "on_the_dopant_percent": 0.6, "mostly_in_its_shell": "s", "on_the_replaced_atom_when_undoped_percent": 1.2}, "scattering_potential_for_electrons_eV_ang3": 110.0}, "agreement": "The methods agree on the number of free carriers. At the undoped lattice the gap widens in HSE06, r²SCAN, TASK and LAK. Against the rigid bands', the optical mass changes by no more than 8% in HSE06, and rises in r²SCAN, TASK and LAK. That difference may be due to the correction for the array, rather than to the functionals."}, "repeat_in_a_second_code": {"method": "This case was drawn to be run in PBEsol in both VASP and Quantum ESPRESSO 7.5 (PseudoDojo's norm-conserving potentials, at 90 Ry), on the same structure and k-points. That tests the programs and potentials, and not the functional or our unfolding, since both take VASP's weights. Nor are these strains predictions, as the atoms aren't at rest in PBEsol.", "gap_change_eV": {"VASP": 0.354, "Quantum ESPRESSO": 0.349, "difference_percent": -1}, "conduction_band's_slope_over_the_undoped_one's": {"VASP": 0.896, "Quantum ESPRESSO": 0.898, "difference_percent": 0}, "scattering_potential_for_electrons_eV_ang3": {"VASP": 117, "Quantum ESPRESSO": 116, "difference_percent": -1}, "linear_strain_over_the_dopants'_density_ang3": {"VASP": 0.98, "Quantum ESPRESSO": 1.0, "difference_percent": 2}}, "run_times": ["PBEsol bands of the doped cell in Quantum ESPRESSO (63 atoms): 2,473 s on 32 vCPUs (Intel Xeon).", "PBEsol bands of the undoped cell in Quantum ESPRESSO (63 atoms): 1,118 s on 32 vCPUs (AMD EPYC)."]}